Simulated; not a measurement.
{"formula": "K2AgVCl6", "space_group": "I4/m", "property": "effective masses", "method": {"name": "r²SCAN+U+rVV10 without spin–orbit coupling or phonons, as the bare bands' conductivity masses, averaged over each edge's carriers at 300 K", "program": "The DFT code and BoltzTraP2 26.3.1"}, "notes": ["A carrier's mass is the harmonic mean over directions.", "The distance to the next band is the least at one k-point, among the states within 0.1 eV of the edge.", "The masses are averaged over magnetic domains.", "The moments are held in their order, which a real crystal may have lost at 300 K. Another order, even of nearly the same energy, can halve or double a heavy mass.", "Values are capped at 50 mₑ. A heavier mass is only rough, and the interpolation's noise can make it far too light.", "These masses can depend strongly on the U, and with the same U two codes differed by a quarter in one of our tests. Real carriers in such a crystal may hop as small polarons, which are left out.", "The remaining notes are on the crystal's structure and ground state.", "In our tests on five chlorides and bromides, the gap in r²SCAN with a U was up to 1.5 eV too narrow.", "r²SCAN+U+rVV10 can choose the wrong magnetic order, or give one to a crystal that really has none."], "caution": "Some of these results are doubtful; see the notes after them.", "values": {"electron_mass_mₑ": 24, "electron_masses_by_direction_mₑ": {"in the ab plane": 17, "along c": "over 50"}, "electron_density_of_states_mass_mₑ": 14, "effective_density_of_conduction_states_at_300_K_per_cm3": 1.2e+21, "distance_to_the_next_conduction_band_of_its_spin_eV": 0.82, "hole_mass_mₑ": 5.8, "hole_masses_by_direction_mₑ": {"in the ab plane": 6.9, "along c": 4.3}, "hole_density_of_states_mass_mₑ": 6.0, "effective_density_of_valence_states_at_300_K_per_cm3": 3.7e+20, "distance_to_the_next_valence_band_of_its_spin_eV": 0.01}, "structure": {"cell": {"a": 6.87, "c": 10.406}, "sites": [["K", "4d", 0, 0.5, 0.25], ["Ag", "2a", 0, 0, 0], ["V", "2b", 0, 0, 0.5], ["Cl", "4e", 0, 0, 0.2646], ["Cl", "8h", 0.2012, 0.3279, 0]], "relaxed_in": "r²SCAN+U+rVV10 (U = 1 eV on V)", "starting_structure": "a calculated one from the Alexandria database"}, "ground_state": {"method": "r²SCAN+U+rVV10", "program": "dft", "energy_above_hull_meV_per_atom": 4, "magnetic_order": "antiferromagnetic"}, "notes_on_the_results": {"notes": ["Electrons: 16.6 mₑ in the ab plane and 180 along c, with a harmonic mean of 23.9. Their density-of-states mass, with all bands and valleys, is 13.5 mₑ. At the edge's own wavevector, the next band of its spin lies 1.14 eV higher. Among the states within 0.1 eV of the edge, that vertical distance falls to about 0.82 eV.", "HSE06 puts a band edge in another valley, so the masses may differ from these.", "The gap of these bands, 1.53 eV, is well under HSE06's, 2.90, but HSE06 can overstate the gaps of such compounds, so either may be the nearer.", "The magnetic cell is twice as large as the crystal's primitive cell. That folds the bands, so the next band can be the same one, brought from another wavevector.", "The remaining notes are on the crystal's structure and ground state.", "The crystal's relaxation began in space group P-1 with 10 atoms in the primitive cell, and ended within 0.03 Å of the higher symmetry of space group I4/m."], "on_the_method": {"known_error": "We have no test on magnets or on bands as narrow as its electrons' and holes', whose masses depend strongly on the functional and the U, and whose real carriers often hop as small polarons."}}, "run_times": {"this_property": ["r²SCAN+U+rVV10 single point with band energies, 6 runs (20 atoms, 90 k-points, spin-polarised): from 35 s (bands at 1 k-point) to 2.1 min (bands at 320 k-points) on 16 vCPUs (Intel Xeon), summing to 8.4 min.", "BoltzTraP2, band interpolation and Boltzmann transport (20 atoms, 14 bands, 593 irreducible k-points): 10 s on 4 vCPUs (Intel Xeon).", "Together these used 2.3 vCPU-hours."]}}